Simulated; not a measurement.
{"formula": "C15H21NO3", "space_group": "P2_1", "property": "Bader charges", "method": {"name": "r²SCAN+rVV10, with Bader's analysis of the density", "program": "our DFT code", "known_error": "In our tests on over 100 crystals, our DFT code's and VASP's mean charges of an element differed by 0.01 e in the median, and by about 0.3 e at most, in perchlorates, where our DFT code's match a calculation with all the electrons."}, "notes": ["Sites are numbered by element in the order of the structure's list, and are given only where an element's atoms differ by 0.05 e or more.", "A Bader charge is not an oxidation state: in a salt it's usually smaller, and in an alloy it also counts how the atoms share the space.", "Our own script averages the atoms' charges, and gives any maximum of the density on a bond between two like atoms of a non-metal or metalloid to those atoms.", "The remaining notes are on the crystal's structure and ground state.", "In a crystal of molecules, the gap in r²SCAN+rVV10 was typically 35 to 45% narrower than by G₀W₀ in our tests."], "structure": {"cell": {"a": 9.224, "b": 4.889, "c": 14.245, "beta": 95.91}, "sites": [["C", "2a", 0.0035, 0, 0.0915], ["C", "2a", 0.0168, 0.778, 0.2341], ["C", "2a", 0.027, 0.4317, 0.3644], ["C", "2a", 0.0996, 0.5808, 0.2997], ["C", "2a", 0.1035, 0.2505, 0.4262], ["C", "2a", 0.1462, 0.2175, 0.7757], ["C", "2a", 0.1609, 0.4713, 0.9184], ["C", "2a", 0.1893, 0.1848, 0.6761], ["C", "2a", 0.2491, 0.5489, 0.3], ["C", "2a", 0.2531, 0.217, 0.4255], ["C", "2a", 0.3264, 0.3696, 0.3625], ["C", "2a", 0.3787, 0.4132, 0.8427], ["C", "2a", 0.3783, 0.1453, 0.1263], ["C", "2a", 0.4482, 0.6483, 0.591], ["C", "2a", 0.4573, 0.6805, 0.8681], ["H", "2a", 0.0371, 0.1948, 0.1258], ["H", "2a", 0.0307, 0.9856, 0.264], ["H", "2a", 0.0423, -0.006, 0.0217], ["H", "2a", 0.0449, 0.1331, 0.4746], ["H", "2a", 0.1579, 0.368, 0.6343], ["H", "2a", 0.1652, 0.0199, 0.813], ["H", "2a", 0.1915, 0.291, 0.9627], ["H", "2a", 0.2085, 0.6506, 0.9558], ["H", "2a", 0.3053, 0.1476, 0.6742], ["H", "2a", 0.3065, 0.6613, 0.2497], ["H", "2a", 0.3093, 0.0729, 0.4741], ["H", "2a", 0.3214, 0.3366, 0.1078], ["H", "2a", 0.3353, 0.6693, 0.6057], ["H", "2a", 0.3396, -0.0086, 0.0739], ["H", "2a", 0.3445, 0.0795, 0.194], ["H", "2a", 0.4094, 0.2587, 0.8979], ["H", "2a", 0.4182, 0.3367, 0.7779], ["H", "2a", 0.4217, 0.8316, 0.8141], ["H", "2a", 0.4271, 0.7593, 0.9354], ["H", "2a", 0.4545, 0.6693, 0.515], ["H", "2a", 0.4903, 0.4466, 0.6138], ["O", "2a", 0.0717, 0.7791, 0.1445], ["O", "2a", 0.1202, 0.9495, 0.6315], ["O", "2a", 0.4736, 0.3595, 0.3573], ["N", "2a", 0.2202, 0.4446, 0.8274]], "relaxed_in": "r²SCAN+rVV10", "starting_structure": "a measured one from the Crystallography Open Database"}, "values": {"mean_charges_e": {"C": 0.26, "H": 0.03, "O": -1.15, "N": -1.07}, "charges_of_unlike_sites_e": {"C1": 0.49, "C2": 0.52, "C3": 0.48, "C4": -0.01, "C5": -0.02, "C6": 0.35, "C7": 0.34, "C8": 0.47, "C9": 0.0, "C10": -0.03, "C11": 0.49, "C12": 0.35, "C13": -0.01, "C14": 0.45, "C15": 0.04, "H1": 0.03, "H2": 0.05, "H3": 0.03, "H4": 0.08, "H5": 0.04, "H6": 0.02, "H7": 0.0, "H8": 0.02, "H9": 0.05, "H10": 0.07, "H11": 0.06, "H12": 0.01, "H13": 0.08, "H14": -0.01, "H15": 0.01, "H16": -0.01, "H17": 0.0, "H18": 0.01, "H19": -0.02, "H20": 0.03, "H21": 0.03, "O1": -1.11, "O2": -1.16, "O3": -1.17}, "mean_basin_volumes_Å3": {"C": 8.5, "H": 6.5, "O": 14.0, "N": 11.4}}, "ground_state": {"method": "r²SCAN+rVV10", "program": "our DFT code", "energy_above_hull_meV_per_atom": 184, "magnetic_order": "none"}, "run_times": {"this_property": ["Our DFT code, r²SCAN+rVV10 single point with Bader charges (80 atoms, 60 k-points): 36 s on 16 vCPUs (AMD EPYC)."]}}